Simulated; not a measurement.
{"formula": "Ti2C", "space_group": "R-3m", "property": "surface energy and work function", "of": {"face": "(0 0 0 1)", "termination": "Ti, with C at 1.14 Å beneath it as cut"}, "method": {"name": "r²SCAN on a slab", "program": "dft", "known_error": "In our r²SCAN tests, work functions were 0.2 eV too low on average and up to 0.7 (37 faces of 16 crystals), and five elements' mean surface energies within 21% of measurement; compounds' are untested."}, "notes": ["The surface stress is rough: in our test on one face of a metal, it went from 0.8 to 1.9 N/m with the mesh and the thickness.", "The cut breaks 36.6 Ti–Ti (3.11 Å) bonds per nm², for the two new faces together.", "The slab is bare and stoichiometric. A learned potential (PET-OMat) chose its cut and starting positions, from which r²SCAN relaxed it. A reconstruction may have been missed, and no other thickness was tried."], "caution": "The crystal's structure or ground state is in some doubt; see the notes after the results.", "values": {"surface_energy_J_per_m2": 1.97, "work_function_eV": 4.64, "tensile_surface_stress_averaged_over_directions_N_per_m": 0.9, "outer_atoms_move_out_from_slab_middle_A": {"Ti": -0.03}}, "structure": {"cell": {"a": 3.078, "c": 14.462}, "sites": [["Ti", "6c", 0, 0, 0.2548], ["C", "3a", 0, 0, 0]], "relaxed_in": "r²SCAN", "starting_structure": "a calculated one from the Alexandria database", "slab": {"atoms": 9, "thickness_A": 14.5, "surface_cell": {"a": 3.08, "b": 3.08, "gamma": 120.0}}}, "ground_state": {"method": "r²SCAN", "program": "dft", "energy_above_hull_meV_per_atom": 20, "magnetic_order": "none"}, "notes_on_the_results": {"notes": ["The remaining notes are on the crystal's structure and ground state.", "Another structure of this formula, one from the Materials Project in space group Fd-3m, lies 15 meV per atom below the crystal."]}, "run_times": {"this_property": ["The learned potential PET-OMat, first guess at the structure, which DFT may not use (3 atoms): 11 s on 4 vCPUs (AMD EPYC).", "The learned potential PET-OMat, screening and relaxations of candidate slabs, 3 runs (at most 112 atoms): from 34 s (1 face) to 2.0 min (12 faces) on 16 vCPUs (AMD EPYC), summing to 3.2 min.", "r²SCAN relaxation in a fixed cell (9 atoms, 144 k-points, cell with vacuum, 4 steps): 14 s on 4 vCPUs (Intel Xeon).", "r²SCAN relaxation in a fixed cell, 2 runs (cell with vacuum, 6 steps): 23 s (21 atoms, 84 k-points) and 36 s (18 atoms, 144 k-points) on 16 vCPUs (Intel Xeon).", "r²SCAN single point, 4 runs: from 14 s (9 atoms, 324 k-points, cell with vacuum) to 39 s (3 atoms, 5,580 k-points) on 4 vCPUs (Intel Xeon), summing to 1.8 min.", "r²SCAN single point, 2 runs (cell with vacuum): 25 s (21 atoms, 180 k-points) and 28 s (18 atoms, 198 k-points) on 16 vCPUs (Intel Xeon).", "Together these used 91 vCPU-minutes.", "These runs were for 3 cuts of its faces together."]}}